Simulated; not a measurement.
{"formula": "NbS2", "space_group": "P-6m2", "property": "relaxed structure and formation energy", "method": {"name": "r²SCAN+rVV10", "program": "dft", "known_error": "On layered crystals in our tests, it missed measured formation enthalpies by 0.08 eV per atom and volumes by 1.9% on average. Its competing phases and elements may have used any of our builds. Put on one zero, their energies agreed within 0.13 meV per atom in nine of ten, but about one magnetic run in fifty ended in another state."}, "notes": ["A learned potential took the relaxation's first steps, and DFT finished it. No distortion of lower symmetry was looked for, except any that an order of spins or orbitals brings, so the crystal may be unstable against one.", "The hull is built from a list of measured and predicted phases of these elements, in the same method. Most of those were relaxed by a learned potential and then loosely by DFT, which in a few left the potential's cell as it was.", "In our tests the cohesive energies of 22 transition metals missed by 0.4 eV per atom on average, and a compound carries its elements' errors in proportion.", "The states at the Fermi level are averaged over about 0.1 eV.", "A label such as Nb1 counts that element's sites, in the structure's order.", "The formation energy is relative to bcc Nb and orthorhombic S₈.", "r²SCAN+rVV10 can give a metal moments that are too large, or that the real one lacks, and can choose the wrong order."], "caution": "Some of these results are doubtful; see the notes after them.", "structure": {"cell": {"a": 3.344, "c": 24.343}, "sites": [["Nb", "1a", 0, 0, 0], ["Nb", "1d", "1/3", "2/3", 0.5], ["Nb", "2g", 0, 0, 0.2484], ["S", "2g", 0, 0, 0.4359], ["S", "2h", "1/3", "2/3", 0.064], ["S", "2i", "2/3", "1/3", 0.1845], ["S", "2i", "2/3", "1/3", 0.3126]], "relaxed_in": "r²SCAN+rVV10", "before_relaxation": {"source": "a guess, made by putting other elements into another crystal's structure, and relaxing or resizing it with learned potentials", "space_group": "P-6m2", "cell": {"a": 3.364, "c": 25.353}, "sites": [["Nb", "1a", 0, 0, 0], ["Nb", "1d", "1/3", "2/3", 0.5], ["Nb", "2g", 0, 0, 0.2483], ["S", "2g", 0, 0, 0.4388], ["S", "2h", "1/3", "2/3", 0.0612], ["S", "2i", "2/3", "1/3", 0.1871], ["S", "2i", "2/3", "1/3", 0.3095]]}}, "values": {"formation_energy_eV_per_atom": -1.224, "energy_above_hull_meV_per_atom": 0, "cohesive_energy_eV_per_atom": 5.53, "band_gap_eV": 0.0, "states_at_fermi_level_per_eV_per_atom": 0.49, "unenhanced_sommerfeld_coefficient_mJ_per_K2_per_mol_of_atoms": 1.15, "density_g_per_cm3": 4.42, "volume_Å3_per_atom": 19.65, "magnetic_order": "ferromagnetic", "kind_of_order_is_decided_in_this_method": false, "net_moment_μB_per_formula_unit": 0.83, "dimensions_of_bonding": 2, "is_polar": false, "nearest_neighbours_Å": {"Nb–S": 2.48}, "neighbours": {"Nb1, Nb2 and Nb3": "6 S at 2.48 Å and 6 Nb at 3.34 Å [NbS₆ trigonal prism]", "S1, S2, S3 and S4": "3 Nb at 2.48 Å"}, "lowest_mixture_of_other_formulas": [{"formula": "Nb25S48", "space_group": "Cm", "share_of_atoms": 0.901, "formation_energy_eV_per_atom": -1.252, "structure_is_from": "the Materials Project"}, {"formula": "NbS3", "space_group": "P2_1/m", "share_of_atoms": 0.099, "formation_energy_eV_per_atom": -0.973, "structure_is_from": "the Materials Project"}], "energy_above_that_mixture_meV_per_atom": 0}, "measured": ["Measured on NbS2 (P63/mmc): Sommerfeld coefficient 6.13 mJ/(K² mol of atoms) (below 10 K, from the heat capacity, on a polycrystal).", "Measured on NbS2 (phase not stated): Sommerfeld coefficient 3.57 mJ/(K²·mol of atoms).", "Measured on NbS2 (2H, P63/mmc): band gap 0 eV (a metal, no gap).", "Measured on NbS2 (phase not stated): band gap 0 eV (a metal, no gap).", "Measured on NbS2 (phase not stated): cohesive energy 5.68 eV per atom.", "Measured on NbS2 (phase not stated): density 4.4 g/cm³.", "Measured on NbS2 (phase not stated): formation enthalpy -1.23 eV/atom (298.15 K).", "Measured on NbS2 (phase not stated): formation enthalpy -356 kJ/mol (298.15 K)."], "notes_on_the_results": {"notes": ["Through its 6 S, each Nb shares edges with 6 Nb.", "The strongest bonds, judged by their lengths, form layers, and the shortest contact between those is S–S at 3.51 Å.", "Another structure of this formula, one from the Materials Project in space group P6_3/mmc, lies 1 meV per atom below the crystal, which counts as a tie, and has nearly the same volume.", "The relaxed crystal is itself among the listed phases.", "The magnetic order is undecided, since the lowest states are too close to rank with confidence."]}, "run_times": {"relaxation_and_ground_state": ["The learned potential PET-MAD, first guess at the structure, which DFT may not use (12 atoms): 11 s on 4 vCPUs (AMD EPYC).", "r²SCAN+rVV10 single point, 2 runs (12 atoms): 12 s (49 k-points, spin-polarised) and 13 s (288 k-points, light settings) on 4 vCPUs (AMD EPYC).", "r²SCAN+rVV10 single point, 9 runs (spin-polarised, light settings): from 7 s (12 atoms, 288 k-points) to 28 s (24 atoms, 144 k-points) on 16 vCPUs (AMD EPYC), summing to 2.6 min.", "r²SCAN+rVV10 relaxation, 3 runs (12 atoms, spin-polarised): from 14 s (242 k-points, 7 steps) to 39 s (450 k-points, 3 steps) on 16 vCPUs, summing to 77 s.", "r²SCAN+rVV10 single point with band energies, 3 runs (12 atoms, 450 k-points, spin-polarised): from 17 s (bands at 14 k-points) to 23 s (bands at 34 k-points) on 16 vCPUs (AMD EPYC), summing to 63 s.", "Together these used 81 vCPU-minutes."]}}